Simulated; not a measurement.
{"formula": "Ba2Ag6Ga3", "space_group": "P-62m", "property": "Bader charges", "method": {"name": "r²SCAN, with Bader's analysis of the density", "program": "our DFT code", "known_error": "In our tests on over 100 crystals, our DFT code's and VASP's mean charges of an element differed by 0.01 e in the median, and by about 0.3 e at most, in perchlorates, where our DFT code's match a calculation with all the electrons."}, "notes": ["Sites are numbered by element in the order of the structure's list, and are given only where an element's atoms differ by 0.05 e or more.", "A Bader charge is not an oxidation state: in a salt it's usually smaller, and in an alloy it also counts how the atoms share the space.", "Our own script averages the atoms' charges, and gives any maximum of the density on a bond between two like atoms of a non-metal or metalloid to those atoms.", "Electrons between the atoms, as in an electride, count as an atom's unless the density has a maximum there."], "structure": {"cell": {"a": 8.054, "c": 4.641}, "sites": [["Ba", "2c", "1/3", "2/3", 0], ["Ag", "3f", 0.1981, 0, 0], ["Ag", "3g", 0.7028, 0, 0.5], ["Ga", "3g", 0.3577, 0, 0.5]], "relaxed_in": "r²SCAN", "starting_structure": "a calculated one from the Alexandria database"}, "values": {"mean_charges_e": {"Ba": 1.26, "Ag": -0.37, "Ga": -0.11}, "charges_of_unlike_sites_e": {"Ag1": -0.33, "Ag2": -0.41}, "mean_basin_volumes_Å3": {"Ba": 27.0, "Ag": 23.9, "Ga": 21.1}}, "ground_state": {"method": "r²SCAN", "program": "our DFT code", "energy_above_hull_meV_per_atom": 91, "magnetic_order": "none"}, "run_times": {"this_property": ["Our DFT code, r²SCAN single point with Bader charges (11 atoms, 396 k-points): 65 s on 4 vCPUs (Intel Xeon)."]}}